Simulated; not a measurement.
{"formula": "Ba2CaB6O12", "space_group": "R-3c", "property": "band gap", "method": {"name": "HSE06, without phonons or spin–orbit coupling, but for the values that name the coupling", "program": "dft"}, "notes": ["HSE06's band edges were sought on its k-mesh, at points where the ground state's bands lie at or near their edges, and where its own levels pointed to a narrower gap. So a place that symmetry doesn't fix is usually taken from those bands, and is only rough.", "Coordinates of k are in the reciprocal axes of the conventional cell."], "structure": {"cell": {"a": 7.153, "c": 35.59}, "sites": [["Ba", "12c", 0, 0, 0.1462], ["Ca", "6a", 0, 0, 0.25], ["B", "36f", 0.0457, 0.2184, 0.4582], ["O", "36f", 0.0024, 0.2507, 0.7937], ["O", "36f", 0.0437, 0.2107, 0.5428]], "relaxed_in": "r²SCAN", "starting_structure": "a calculated one from the Materials Cloud three-dimensional crystals database, as copied in the data set Massive Atomic Diversity"}, "values": {"band_gap_eV": 6.77, "gap_type": "indirect", "valence_top_at": "near k = (0.32, 0.33, 0.84)", "conduction_bottom_at": "Γ", "least_direct_gap_eV": 6.91, "least_direct_gap_at": "Γ", "band_gap_with_spin_orbit_eV": 6.77}, "measured": ["Measured on Ba2Ca(BO2)6 (R-3): optical gap 6.97 eV (single crystal, UV transmission cutoff)."], "ground_state": {"method": "r²SCAN", "program": "dft", "energy_above_hull_meV_per_atom": 0, "band_gap_eV": 5.64, "magnetic_order": "none"}, "notes_on_the_results": {"notes": ["Spin–orbit coupling doesn't change the gap in r²SCAN on this structure, and so is taken not to change HSE06's."], "on_the_method": {"known_error": "In our tests on 19 crystals other than halides to which it gave over 6 eV, HSE06 missed the measured gap, mostly an edge of absorption, by 0.65 eV on average, and was usually too narrow."}}, "run_times": {"this_property": ["HSE06 single point with band energies (42 atoms, 16 k-points, bands at 3 k-points): 41 s on 16 vCPUs (AMD EPYC).", "r²SCAN+SOC single point with band energies (42 atoms, 25 k-points, with a search for the band edges over many further k-points): 32 s on 16 vCPUs (AMD EPYC).", "Together these used 19 vCPU-minutes.", "Of these, the runs added for a study of the band edges with spin–orbit coupling (methods run: r²SCAN+SOC) used 8.5 vCPU-minutes.", "A calculation may also rest on runs that weren't added for it."]}}